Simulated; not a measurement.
{"formula": "AuAsO4", "space_group": "C2/c", "property": "point defect", "of": {"defect": "Ge on As's site"}, "method": {"name": "HSE06 supercell at one k-point, with the atoms held where r²SCAN left them after a search in PBEsol, and corrected for its size", "program": "VASP 6.6.1, with our DFT code for the band gap and the permittivities, and pydefect 0.10.1 for the correction", "known_error": "Only two deep acceptors' levels were checked, which were 0.06 and 0.13 eV deeper than measured; it binds localised holes less deeply than our study in r²SCAN, by up to 2 eV in the widest gaps."}, "notes": ["Charges from +1 to −1 were calculated, in a supercell of 48 atoms whose images lie 9.8 Å apart. There, at one mean-value k-point, away from Γ, VASP relaxed eight defect structures with PBEsol, and then, with r²SCAN, the best at each charge that the defect held. A relaxation stops, often at its first step in the second functional, once it is predicted to gain under 4 meV more in the first or 8 meV in the second, and that gain is counted. One that runs out of steps may have up to 50 meV left. The size correction (after Kumagai and Oba) uses a static permittivity of 5.1 to 6.9 by axis.", "Only the nearest neighbours are listed, so longer bonds may be left out.", "The remaining notes are on the crystal's structure and ground state.", "In our tests on compounds of Rh, Ir, Pd, Pt or Au with oxygen or a halogen, the gap in r²SCAN was typically 30 to 50% narrower than HSE06's, which may itself be too wide."], "caution": "Some of these results are doubtful; see the notes after them.", "structure": {"cell": {"a": 8.031, "b": 5.879, "c": 7.849, "beta": 96.33}, "sites": [["Au", "4c", 0.25, 0.25, 0], ["As", "4e", 0, 0.0658, 0.25], ["O", "8f", 0.0212, 0.2291, 0.0743], ["O", "8f", 0.1808, 0.0861, 0.7826]], "relaxed_in": "r²SCAN", "starting_structure": "a calculated one from the Materials Project"}, "values": {"host_band_gap_eV": 3.72, "stable_charges": [0, -1], "further_charges_may_be_stable": true, "transition_levels": [{"charges": "0/-1", "above_valence_band_eV": 1.12, "below_conduction_band_eV": 2.59}]}, "ground_state": {"method": "r²SCAN", "program": "our DFT code", "energy_above_hull_meV_per_atom": 0, "magnetic_order": "none"}, "notes_on_the_results": {"notes": ["VASP then ran HSE06 on three of the defect's structures and on the perfect cell, with the atoms held. Those are the states that were stable in r²SCAN or might become so, and the hybrid hasn't tested any other charge. The valence-band top is the perfect cell's highest level, moved by r²SCAN's step from its k-point to the true top, and the gap of 3.7 eV is HSE06's by our DFT code. These values leave out spin–orbit coupling, which widens the ground state's gap by 0.02 eV.", "As the Fermi level rises through the gap, the defect's charge goes from 0 to −1. (0/−1) lies 1.12 eV above the valence-band top and 2.59 eV below the conduction-band bottom. No positive state was found to be stable in the gap (but no starting structure put a second hole into the first one's distortion).", "Counting from the valence-band top, the study from r²SCAN's energies, in the same gap, has (0/−1) at 1.51 eV. That study's energy at a charge of 0 isn't plain r²SCAN's, whose self-interaction tends to spread a carrier. The trapped hole's energy is taken from its orbital, as calculated in the same structure without that carrier.", "At a charge of −1, it has 4 O at 1.77 Å, where As had 4 O at 1.70 Å. At a charge of 0, with one unpaired electron and 64% of the atoms' spin on one O, it has 4 O at 1.76 to 1.87 Å, where As had 4 O at 1.70 Å.", "With self-interaction taken out, the study in r²SCAN traps a hole 1.51 eV from the valence-band top, at a charge of 0. Methods can differ by half an eV or more on such a carrier, even on one structure.", "HSE06 often makes so wide a gap too narrow, by a few tenths of an eV or, in the widest, by over 2 eV, so levels may lie further from one edge or both than is given, and one just inside the true gap may be missed."]}, "run_times": {"this_property": ["Our DFT code, r²SCAN single point (12 atoms, 48 k-points): 9 s on 4 vCPUs (AMD EPYC).", "Our DFT code, HSE06 single point with band energies (12 atoms, 48 k-points, bands at 3 k-points): 54 s on 16 vCPUs (AMD EPYC).", "Our DFT code, r²SCAN single point with band energies (12 atoms, 108 k-points, bands at 4 k-points): 12 s on 4 vCPUs (AMD EPYC).", "Our DFT code, r²SCAN DFPT Γ-point phonons, permittivity and Born charges with their ground state (12 atoms, 96 k-points, further k-points of its own for the field's response): 31 s on 16 vCPUs (AMD EPYC).", "pydefect, finite-size charge corrections, 13 runs: 1 to 3 s each on 4 vCPUs, summing to 27 s.", "Its runs, timed or not, include those on the perfect crystal, and the semilocal search for the defect's structures."]}}